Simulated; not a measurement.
{"material": "amorphous La₀.₆Ga₀.₄O₁.₅ on Si", "family": "amorphous insulators on silicon, germanium and other cubic channels", "design": {"channel": "Si", "host": "La", "guest": "Ga", "share": 0.4, "nitrogen": 0}, "what": "one cell of amorphous La₀.₆Ga₀.₄O₁.₅", "formula": "Ga16La24O60", "method": "Quenched from the melt with the learned potential PET-MAD, which also gave the vibrations, and relaxed with its cell in r²SCAN (our DFT code). The gap with vibrations is from one snapshot, so its difference from the gap at rest is noisy. A gap is at Γ. It passes over one filled level for every 20 anions, and up to as many empty ones that are spread over fewer than ten atoms. The optical permittivity is from r²SCAN in VASP.", "check_against_measurements": {"summary": "This method failed its check, against internal photoemission from one group on 12 channels and photoemission from seven groups on silicon. Between channels, a change in the insulator's conduction edge over the channel's valence edge was 0.68 eV off (root mean square), where 0.5 was allowed and predicting no change gives 0.70. A change of insulator was 0.69 eV off for electrons, against 0.64, and 0.87 for holes, against 0.92. Without silica, both were about twice as far off as predicting no change. Against internal photoemission, the conduction edges of insulators other than silica lay 0.5 eV too low on silicon, on average, and 0.5 eV too high on germanium. Barriers for holes were 0.7 eV too high on average, and Al₂O₃'s and HfO₂'s on silicon 0.9 to 2.3 eV too high. Nine of the alloy channels weren't compared, SiGe among them. The channel's gap, which the barrier for electrons subtracts, is unchecked, as are the density, the permittivity and the bonds.", "properties": {}}, "caveats": ["By our own rule, a cell is partly crystallised if its cations' strongest Bragg peak is over half a perfect crystal's. Glassy ones have 0.15 to 0.4 of it, and some lie between.", "The hybrid's gaps of these glasses can miss those of real films by about 2 eV either way. Silica's is 9.9 eV against a measured 8.9 (Afanas'ev and Stesmans, 2000)."], "quench_ps": 13.8, "partly_crystallised": false, "density_g_cm3": 5.483, "optical_permittivity_zz": 3.67, "gap_ev": {"r2scan": 3.684, "hse06": 4.696, "dielectric_dependent_pbe0": 5.63, "dielectric_dependent_pbe0_with_vibrations": 5.494}, "cations": {"Ga": {"anions_around": 4.0, "median_bond_angstrom": 1.851}, "La": {"anions_around": 6.167, "median_bond_angstrom": 2.458}}, "largest_force_left_ev_angstrom": 0.369, "structure_from_learned_potential": {"lattice_angstrom": [[11.614, 0.0, 0.0], [0.0, 11.614, 0.0], [0.0, 0.0, 11.614]], "sites_fractional": [["O", 0.2845, 0.6513, 0.3969], ["Ga", 0.4505, 0.8129, 0.097], ["La", 0.078, 0.6857, 0.6881], ["O", 0.6492, 0.5067, 0.9167], ["Ga", 0.2507, 0.2015, 0.3892], ["O", 0.2148, 0.0961, 0.2695], ["La", 0.6265, 0.0787, 0.1028], ["Ga", 0.3646, 0.9901, 0.3106], ["O", 0.0534, 0.9522, 0.9805], ["La", 0.213, 0.2731, 0.1224], ["La", 0.9865, 0.5457, 0.1334], ["O", 0.2146, 0.1633, 0.9393], ["O", 0.1125, 0.5125, 0.8153], ["O", 0.9291, 0.6956, 0.2676], ["O", 0.6946, 0.8509, 0.7354], ["La", 0.869, 0.286, 0.2872], ["O", 0.1582, 0.754, 0.8673], ["O", 0.2588, 0.3458, 0.3238], ["La", 0.227, 0.9544, 0.8575], ["O", 0.9916, 0.4337, 0.3157], ["O", 0.1629, 0.6042, 0.2063], ["Ga", 0.0529, 0.0768, 0.2795], ["O", 0.8805, 0.9325, 0.5604], ["O", 0.5289, 0.9725, 0.3083], ["O", 0.4493, 0.6374, 0.0439], ["O", 0.1011, 0.0787, 0.7215], ["O", 0.0104, 0.1809, 0.1686], ["O", 0.331, 0.8726, 0.1924], ["O", 0.0825, 0.4049, 0.5899], ["La", 0.3587, 0.5727, 0.2237], ["La", 0.6702, 0.5794, 0.198], ["La", 0.5788, 0.4636, 0.7225], ["O", 0.4404, 0.1764, 0.1025], ["O", 0.7393, 0.8523, 0.3255], ["O", 0.5753, 0.8183, 0.5052], ["O", 0.7241, 0.6226, 0.6822], ["La", 0.8566, 0.8463, 0.1513], ["O", 0.2038, 0.8431, 0.6562], ["Ga", 0.6141, 0.7302, 0.6393], ["La", 0.3365, 0.6543, 0.8648], ["O", 0.8775, 0.4871, 0.9256], ["O", 0.6098, 0.1123, 0.5715], ["O", 0.5179, 0.7279, 0.2391], ["La", 0.5356, 0.9251, 0.8408], ["Ga", 0.4942, 0.48, 0.0062], ["O", 0.5719, 0.8996, 0.0419], ["La", 0.4999, 0.2866, 0.2609], ["La", 0.3614, 0.7459, 0.548], ["Ga", 0.6786, 0.2565, 0.5764], ["O", 0.598, 0.3915, 0.0923], ["La", 0.7802, 0.6658, 0.883], ["La", 0.9495, 0.1255, 0.9778], ["O", 0.2662, 0.3037, 0.7388], ["Ga", 0.5803, 0.8264, 0.3434], ["O", 0.681, 0.1811, 0.2783], ["O", 0.7209, 0.5807, 0.396], ["La", 0.1135, 0.9805, 0.5397], ["La", 0.1358, 0.5018, 0.4191], ["O", 0.7315, 0.7068, 0.07], ["O", 0.2785, 0.9107, 0.4264], ["O", 0.8125, 0.4317, 0.1498], ["O", 0.4796, 0.743, 0.7372], ["La", 0.7178, 0.0381, 0.428], ["Ga", 0.724, 0.1835, 0.8249], ["O", 0.006, 0.1468, 0.4155], ["O", 0.2123, 0.1606, 0.5345], ["Ga", 0.5889, 0.5138, 0.4518], ["O", 0.0124, 0.2785, 0.8118], ["La", 0.4128, 0.1643, 0.6069], ["Ga", 0.8342, 0.9266, 0.7125], ["La", 0.4212, 0.2376, 0.9026], ["Ga", 0.1964, 0.4405, 0.6984], ["Ga", 0.1559, 0.2069, 0.7983], ["Ga", 0.0214, 0.8124, 0.9211], ["O", 0.5977, 0.1158, 0.8946], ["O", 0.5845, 0.3669, 0.5159], ["O", 0.9505, 0.7144, 0.0144], ["O", 0.4239, 0.4642, 0.8641], ["Ga", 0.7472, 0.402, 0.0023], ["O", 0.5183, 0.5964, 0.5647], ["O", 0.0128, 0.9267, 0.2924], ["La", 0.1578, 0.7856, 0.2909], ["O", 0.5145, 0.4825, 0.3144], ["O", 0.5115, 0.278, 0.7313], ["O", 0.9305, 0.8133, 0.786], ["O", 0.2608, 0.582, 0.6568], ["Ga", 0.0142, 0.4162, 0.8927], ["O", 0.8072, 0.2327, 0.4853], ["O", 0.75, 0.2953, 0.7131], ["O", 0.3652, 0.4102, 0.0958], ["O", 0.385, 0.0566, 0.7776], ["La", 0.9679, 0.2372, 0.605], ["O", 0.0505, 0.6926, 0.4888], ["O", 0.4021, 0.144, 0.3853], ["La", 0.8545, 0.7235, 0.4439], ["O", 0.8334, 0.0691, 0.7879], ["O", 0.0746, 0.3801, 0.0341], ["O", 0.8178, 0.0283, 0.0832], ["O", 0.7792, 0.2519, 0.9615], ["O", 0.3737, 0.8403, 0.9433]]}, "structure_after_r2scan": {"lattice_angstrom": [[12.608, -0.092, 0.315], [-0.092, 11.045, 0.175], [0.315, 0.175, 11.775]], "sites_fractional": [["O", 0.2637, 0.6667, 0.3734], ["Ga", 0.4134, 0.8008, 0.0428], ["La", 0.0665, 0.7144, 0.6664], ["O", 0.6859, 0.5089, 0.9557], ["Ga", 0.3075, 0.242, 0.3596], ["O", 0.188, 0.1472, 0.3046], ["La", 0.6527, 0.9882, 0.0753], ["Ga", 0.4018, 0.9971, 0.2659], ["O", 0.0672, 0.9662, 0.9574], ["La", 0.1764, 0.3055, 0.1496], ["La", 0.974, 0.5459, 0.1333], ["O", 0.2165, 0.1646, 0.9362], ["O", 0.0969, 0.5261, 0.7788], ["O", 0.858, 0.6438, 0.2735], ["O", 0.7104, 0.8389, 0.7941], ["La", 0.8564, 0.2981, 0.3168], ["O", 0.1452, 0.7583, 0.8489], ["O", 0.2598, 0.3916, 0.3144], ["La", 0.2271, 0.9644, 0.8312], ["O", 0.0239, 0.4054, 0.2768], ["O", 0.1, 0.6473, 0.2232], ["Ga", 0.0493, 0.0852, 0.307], ["O", 0.8288, 0.8891, 0.57], ["O", 0.5461, 0.97, 0.2737], ["O", 0.3657, 0.6505, 0.1035], ["O", 0.139, 0.1114, 0.6985], ["O", 0.9876, 0.1701, 0.1928], ["O", 0.3534, 0.9191, 0.1373], ["O", 0.0832, 0.3783, 0.5666], ["La", 0.4021, 0.5443, 0.3021], ["La", 0.6817, 0.588, 0.1961], ["La", 0.6001, 0.4707, 0.7858], ["O", 0.5467, 0.1635, 0.0805], ["O", 0.7371, 0.8473, 0.3454], ["O", 0.5571, 0.8389, 0.4997], ["O", 0.6772, 0.6189, 0.6281], ["La", 0.886, 0.8454, 0.1956], ["O", 0.208, 0.8633, 0.6231], ["Ga", 0.5601, 0.6967, 0.5883], ["La", 0.3079, 0.6394, 0.8217], ["O", 0.895, 0.4988, 0.9258], ["O", 0.607, 0.1148, 0.6049], ["O", 0.5393, 0.6958, 0.2795], ["La", 0.5324, 0.914, 0.7988], ["Ga", 0.428, 0.506, 0.0435], ["O", 0.5455, 0.8486, 0.9908], ["La", 0.5715, 0.2614, 0.237], ["La", 0.3433, 0.7626, 0.5197], ["Ga", 0.6901, 0.2549, 0.6118], ["O", 0.5244, 0.4658, 0.1537], ["La", 0.7839, 0.7036, 0.92], ["La", 0.9626, 0.1294, 0.9998], ["O", 0.263, 0.3441, 0.7332], ["Ga", 0.5886, 0.8285, 0.3431], ["O", 0.7237, 0.1608, 0.3054], ["O", 0.7014, 0.4921, 0.3877], ["La", 0.1831, 0.0415, 0.5108], ["La", 0.1105, 0.5236, 0.3986], ["O", 0.7338, 0.7601, 0.0947], ["O", 0.312, 0.9253, 0.3816], ["O", 0.7988, 0.4077, 0.1512], ["O", 0.4508, 0.7322, 0.6949], ["La", 0.7202, 0.0213, 0.4674], ["Ga", 0.7426, 0.1633, 0.8407], ["O", 0.0086, 0.1152, 0.4587], ["O", 0.3111, 0.1882, 0.5057], ["Ga", 0.5766, 0.4591, 0.4676], ["O", 0.0257, 0.2771, 0.8216], ["La", 0.4345, 0.2253, 0.6446], ["Ga", 0.8283, 0.913, 0.7227], ["La", 0.4169, 0.1989, 0.9563], ["Ga", 0.1743, 0.448, 0.6613], ["Ga", 0.1699, 0.2308, 0.8036], ["Ga", 0.023, 0.8184, 0.9173], ["O", 0.6294, 0.068, 0.8823], ["O", 0.5855, 0.3694, 0.5982], ["O", 0.9475, 0.7345, 0.028], ["O", 0.4551, 0.5536, 0.8948], ["Ga", 0.7857, 0.3976, 0.9945], ["O", 0.4849, 0.5881, 0.499], ["O", 0.0501, 0.9222, 0.2846], ["La", 0.2029, 0.809, 0.2366], ["O", 0.4818, 0.3648, 0.389], ["O", 0.4909, 0.3091, 0.8118], ["O", 0.9328, 0.8124, 0.7911], ["O", 0.2356, 0.5988, 0.6189], ["Ga", 0.0211, 0.4303, 0.8822], ["O", 0.8084, 0.2349, 0.5174], ["O", 0.7381, 0.3013, 0.7485], ["O", 0.3377, 0.3728, 0.0531], ["O", 0.3947, 0.0658, 0.781], ["La", 0.9642, 0.2175, 0.6299], ["O", 0.9826, 0.6393, 0.5138], ["O", 0.4002, 0.1643, 0.2632], ["La", 0.8116, 0.6749, 0.4694], ["O", 0.8515, 0.0742, 0.7637], ["O", 0.0743, 0.399, 0.0217], ["O", 0.8386, 0.991, 0.0659], ["O", 0.7991, 0.2371, 0.9654], ["O", 0.3531, 0.8237, 0.9006]]}, "run_times": ["r²SCAN and HSE06 on the channel's crystal in our DFT code (8 atoms): 26 s on 16 vCPUs (Intel Xeon).", "melt, quench and vibrations of the glass with PET-MAD, 6 runs (100 atoms): 925 to 2,149 s each on 4 vCPUs (AMD EPYC, Intel Xeon).", "r²SCAN relaxation of the glass in our DFT code, 6 runs (100 atoms): 144 to 600 s each on 16 vCPUs (AMD EPYC).", "levels of the glass in our DFT code, once with HSE06 and twice with dielectric-dependent PBE0, 6 runs (100 atoms): 343 to 1,923 s each on 16 vCPUs (AMD EPYC, Intel Xeon).", "melt and quench of the insulator on the channel with PET-MAD, 10 runs (214 atoms): 985 to 3,556 s each on 16 vCPUs (AMD EPYC).", "r²SCAN relaxation of the stack in our DFT code, 10 runs (214 atoms): 149 to 768 s each on 16 vCPUs (AMD EPYC, Intel Xeon)."]}